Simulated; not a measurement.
{"formula": "MnCo3B4", "space_group": "Pm", "property": "magnetic ground state among collinear orders", "method": {"name": "r²SCAN", "program": "dft", "known_error": "On metals of V to Ni other than oxides and halides in our tests, it told rightly whether a magnet has a net moment or is an antiferromagnet in 82 of 96, made strong magnets' net moments 14% too large on average, and gave moments to 13 of 22 that have no magnetic order. Its competing phases and elements may have used one too. Put on one zero, their energies agreed within 0.13 meV per atom in nine of ten, but about one magnetic run in fifty ended in another state."}, "notes": ["The moments are spins alone, and a site's is that within a sphere whose radius is about 0.4 of its atom's shortest bond.", "A label such as Co1 counts that element's sites, in the structure's order.", "Moments that are too large can reverse the polarisation's sign, as they do in iron.", "r²SCAN puts the magnetic metals Cr, Fe and Co too low in energy beside many of their compounds, so one that has been made can seem unstable, most of all where that element is among its competing phases.", "In our tests r²SCAN made most magnetic metals' net moments too large, a few by over half. A weak moment can be several times too large, and even a large one may not be real."], "caution": "Some of these results are doubtful; see the notes after them.", "values": {"magnetic_order": "ferromagnetic", "kind_of_order_is_decided_in_this_method": true, "net_moment_μB_per_formula_unit": 2.26, "magnetisation_T": 0.42, "site_moments_μB": {"Mn": 2.19, "Co1": -0.11, "Co2": 0.47, "Co3": -0.16, "B1": -0.06, "B3": -0.04, "B4": -0.05}, "spin_polarisation_at_fermi_level_percent": -64, "list_of_orders": [{"order": "parallel spins", "energy_meV_per_magnetic_atom": 0}, {"order": "spins opposed in none of the Co1–Mn pairs at 2.78 Å, all at 2.86 Å, none of the Mn–Mn pairs at 3.00 Å and none at 3.94 Å (0.4 μB on Co)", "energy_meV_per_magnetic_atom": 15.3}, {"order": "spins opposed in none of the Co1–Mn pairs at 2.78 Å, all at 2.86 Å, none of the Mn–Mn pairs at 3.00 Å and none at 3.94 Å (0.5 μB on Co)", "energy_meV_per_magnetic_atom": 15.3}, {"order": "spins opposed in all of the Co1–Mn pairs at 2.78 Å, none at 2.86 Å, none of the Mn–Mn pairs at 3.00 Å and all at 3.94 Å (0.5 μB on Co)", "energy_meV_per_magnetic_atom": 68}]}, "measured": ["Measured on Co0.75Mn0.25B (alloy, Pnma): saturation moment per atom 0.2646 μB (VSM)."], "structure": {"cell": {"a": 3.936, "b": 3.002, "c": 5.294, "beta": 90.93}, "sites": [["Mn", "1a", 0, 0, 0], ["Co", "1a", 0.2485, 0, 0.4946], ["Co", "1b", 0.4947, 0.5, 0.1418], ["Co", "1b", 0.7524, 0.5, 0.6443], ["B", "1a", 0.4974, 0, 0.8478], ["B", "1a", 0.7454, 0, 0.3617], ["B", "1b", 0.2615, 0.5, 0.7788], ["B", "1b", 0.9909, 0.5, 0.2968]], "relaxed_in": "r²SCAN", "starting_structure": "a calculated one from the Open Quantum Materials Database"}, "ground_state": {"method": "r²SCAN", "program": "dft", "energy_above_hull_meV_per_atom": 56}, "notes_on_the_results": {"notes": ["By their coarse meshes of k-points, the list's energies can be several meV off.", "The polarisation is averaged over about 0.1 eV, and is negative since it favours the minority spin.", "This is the lowest state found from 18 collinear starts. The list's distances and energies, per Mn, are from rougher runs with fewer k-points, on the structure relaxed from parallel spins. With the two compared states relaxed and with the full k-points, the best other state lies 12.2 meV per Mn higher. The list leaves out further states, from +54 up."]}}